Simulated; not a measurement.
{"formula": "KAsSe2", "space_group": "Cc", "property": "an insulator's optical gap, which is its quasiparticle gap less the exciton's binding", "method": {"name": "G₀W₀ with the Bethe–Salpeter equation, starting from the crystal as relaxed in r²SCAN+rVV10", "program": "dft", "as_run": ["Optical gap by G₀W₀ and the Bethe–Salpeter equation, in the DFT code, from r²SCAN's states on its structure from r²SCAN+rVV10. Spin–orbit coupling, phonons and the ions' screening are left out."], "by_quantity": ["optical gap: G₀W₀ and the Bethe–Salpeter equation, for the lowest exciton, which may be dark or indirect; estimated for the indirect exciton, with the direct one at 2.55 eV"], "in_general": "The lowest singlet exciton's binding energy is taken off G₀W₀'s gap from r²SCAN, which copper can make 1 eV too low. Spin–orbit coupling, phonons and the ions' screening are left out. The result missed 45 measured optical gaps above 3 eV by 0.4 eV on average, against HSE06's 0.8. It was 0.3 eV too high in d⁰ and f⁰ oxides under 5 eV, probably partly because our basis is incomplete, and averaged 0.3 too low above 5 eV. The DFT code calculates the quasiparticle levels and solves the equation. Our own scripts extrapolate both in k-points and basis, subtract the binding from the gap, and use the Wannier–Mott formula for an exciton that is too wide.", "caveats": ["No parameter was fitted to measurement, but r²SCAN is G₀W₀'s usual start here because it came nearest to measured gaps in tests, which may have included this crystal.", "It is sometimes given in P1, a subgroup of this structure's Cc."]}, "notes": ["Optical gap by G₀W₀ and the Bethe–Salpeter equation, in the DFT code, from r²SCAN's states on its structure from r²SCAN+rVV10. Spin–orbit coupling, phonons and the ions' screening are left out."], "values": {"optical_gap_by_G₀W₀_and_the_Bethe–Salpeter_equation_in_eV": "2.46 (estimated for the indirect exciton, with the direct one at 2.55 eV)", "energy_of_the_lowest_direct_exciton_by_G₀W₀_and_the_Bethe–Salpeter_equation_in_eV": 2.55, "excess_of_the_least_direct_gap_over_the_band_gap_by_G₀W₀_before_the_exciton_in_eV": 0.09, "binding_energy_of_the_exciton_that_the_optical_gap_counts_in_eV": 0.38, "band_gap_by_G₀W₀_before_the_exciton_in_eV": 2.84, "is_found_to_have_a_dark_or_weak_lowest_exciton_with_no_bright_line_within_0.4_eV_(counted_as_no_if_its_brightness_isn't_calculated)": false}, "structure": {"cell": {"a": 7.72, "b": 10.449, "c": 12.673, "beta": 108.74}, "sites": [["K", "4a", 0, 0.028, 0], ["K", "4a", 0.0606, 0.2808, 0.7653], ["As", "4a", 0.014, 0.4275, 0.4419], ["As", "4a", 0.0683, 0.3412, 0.173], ["Se", "4a", 0.3057, 0.4881, 0.2085], ["Se", "4a", 0.3557, 0.2259, 0.004], ["Se", "4a", 0.3409, 0.0529, 0.7416], ["Se", "4a", 0.3773, 0.1285, 0.4764]], "relaxed_in": "r²SCAN+rVV10", "starting_structure": "a calculated one from the Materials Project"}, "notes_on_the_results": {"notes": ["Band gap by G₀W₀: 2.84 eV, indirect, from a point near k = (0, 0.35, 0) to a point near k = (0.05, 1, −0.21). The least direct gap is 2.93 eV, at a point near k = (0.05, 1, −0.23). Here k is in the reciprocal axes of the conventional cell.", "On r²SCAN's bands, all moved by one shift, the equation binds the lowest singlet exciton by 0.45 eV below the least direct gap, with an electronic permittivity of 4.62 in the random-phase approximation, after numerical corrections to the 0.46 and 0.44 eV that meshes of 32 and 50 k-points give. On G₀W₀'s own levels, by a run on a coarse mesh, that becomes 0.38 eV.", "The lowest singlet is weak, with an oscillator strength of about 0.08 per nm³, under the 0.1 that counts as bright. It sets the optical gap all the same, since it can still absorb a little, by itself or with a phonon. The first bright line lies about 145 meV above it.", "Optical gap: 2.46 eV, with a numerical error of about 0.06 eV. That is an estimate of the indirect exciton's energy. Only the direct exciton is calculated, which lies at 2.55 eV, and the indirect one is taken to be bound as strongly. A compact exciton gains less from an indirect gap, so the real edge may lie somewhat higher. Light makes an indirect exciton only with a phonon, so absorption begins weakly."], "on_the_method": {"caveats": ["Optical gap: 2.46 eV, with a numerical error of about 0.06 eV. That is an estimate of the indirect exciton's energy."], "uncertainty_of_the_calculation": {"optical gap": "0.06 eV"}}}, "run_times": {"this_calculation": ["G₀W₀@r²SCAN quasiparticle energies with their ground state, 3 runs (16 atoms): from 27 s (2 k-points, 1,211 bands, 100 eV screening cutoff) to 41 s (2 k-points, 1,295 bands, 105 eV screening cutoff) on 4 vCPUs (AMD EPYC), summing to 1.8 min.", "G₀W₀@r²SCAN quasiparticle energies with their ground state, 2 runs (16 atoms): 55 s (2 k-points, 2,441 bands, 165 eV screening cutoff) and 2.0 min (12 k-points, 1,211 bands, 100 eV screening cutoff) on 16 vCPUs.", "G₀W₀@r²SCAN quasiparticle energies with their ground state (16 atoms, 2 k-points, 4,720 bands, 260 eV screening cutoff): 2.0 min on 60 vCPUs (AMD EPYC).", "r²SCAN+rVV10 single point with band energies (16 atoms, 24 k-points, bands at 4 k-points): 32 s on 4 vCPUs (Intel Xeon).", "r²SCAN single point (16 atoms, 24 k-points): 16 s on 4 vCPUs (AMD EPYC).", "r²SCAN single point (16 atoms, 75 k-points): 11 s on 16 vCPUs (AMD EPYC).", "r²SCAN single point with band energies, 5 runs (16 atoms): from 8 s (75 k-points, bands at 1 k-point) to 31 s (75 k-points, bands at 12 k-points) on 16 vCPUs, summing to 93 s.", "r²SCAN single point with band energies (16 atoms, 24 k-points, bands at 10 k-points): 21 s on 4 vCPUs (AMD EPYC).", "r²SCAN DFPT permittivity and Born charges with their ground state (16 atoms, 45 k-points, 288-point k-mesh for the field's response in a reduced basis): 5.0 min on 16 vCPUs (AMD EPYC).", "BSE@r²SCAN singlet and triplet excitons with their ground state and RPA screening, 5 runs (16 atoms): from 90 s (18 k-points, 13 valence and 9 conduction bands, 389 empty bands in the screening, 50 eV screening cutoff) to 9.6 min (18 k-points, 27 valence and 46 conduction bands, 1,268 empty bands in the screening, 110 eV screening cutoff) on 16 vCPUs, summing to 27 min.", "BSE@G₀W₀@r²SCAN singlet exciton with its quasiparticle energies and ground state (16 atoms, 32 k-points, 13 valence and 9 conduction bands, 1,099 empty bands in the screening, 100 eV screening cutoff): 65 min on 16 vCPUs (AMD EPYC).", "Together these used 29 vCPU-hours."]}}